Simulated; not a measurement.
{"formula": "LaNbRh2Sb2", "space_group": "Pmn2_1", "property": "refractive index and optical absorption", "method": {"name": "r²SCAN by independent particles, moved to HSE06's gap, without excitons, local fields, phonons or spin–orbit coupling", "program": "dft", "known_error": "In our tests on 54 crystals with direct gaps over 1.2 eV, it missed the refractive index measured below the gap by 3% on average, while Abbe numbers were about a quarter too high, and absorption near the edge was often only half the measured."}, "notes": ["If p, d or f levels of Sb form a band edge, spin–orbit coupling mixes them, which can brighten a weak or forbidden transition, though not one that parity forbids, and can shrink the spread between polarisations. r²SCAN misplaces the f levels of La, so the transitions from or to them are unreliable.", "The onsets share the error of HSE06's gap. In our tests on 13 compounds of Ru, Rh or Os without moments, to which it gave under 2.3 eV, HSE06's gap was always wider than the measured one, by 0.35 eV on average."], "caution": "The crystal's structure or ground state is in some doubt; see the notes after the results.", "structure": {"cell": {"a": 4.495, "b": 9.307, "c": 6.503}, "sites": [["La", "2a", 0, 0.1183, 0], ["Nb", "2a", 0, 0.614, 0.0074], ["Rh", "2a", 0, 0.3961, 0.2682], ["Rh", "2a", 0, 0.828, 0.2224], ["Sb", "2a", 0, 0.1499, 0.4961], ["Sb", "2a", 0, 0.6174, 0.5198]], "relaxed_in": "r²SCAN", "starting_structure": "a calculated one from the Open Quantum Materials Database"}, "values": {"refractive_index_at_long_wavelengths": 4.18, "electronic_permittivity": 17.5, "refractive_index_at_589_nm": 5.31, "refractive_index_at_589_nm_by_polarisation": {"along a": 5.19, "along b": 5.42, "along c": 5.33}, "birefringence_at_long_wavelengths": 0.115, "birefringence_at_589_nm": 0.227, "abbe_number": null, "onset_of_direct_absorption_at_1_per_μm_eV": 1.29, "onset_above_band_gap_eV": 0.27, "onset_of_direct_absorption_at_10_per_μm_eV": 1.72, "direct_absorption_at_589_nm_per_μm": 38, "efficiency_of_an_ideal_solar_cell_0.5_μm_thick_by_direct_absorption_percent": 24.4}, "ground_state": {"method": "r²SCAN", "program": "dft", "energy_above_hull_meV_per_atom": 31, "magnetic_order": "none"}, "notes_on_the_results": {"notes": ["Every transition is moved up by 0.35 eV, which makes the least direct gap 1.19 eV, as in HSE06. The band gap in HSE06 is 1.02 eV, and without phonons nothing is absorbed between the two.", "The transition across r²SCAN's least direct gap, at Γ, is forbidden or nearly so: its Kane energy 2|p|²/m is under 0.01 eV. The first transition at that point whose mean Kane energy is 1 eV or more lies 0.66 eV higher.", "Some polarisation reaches 1 per μm at 1.27 eV, and at 1.41 eV all of them do, a spread of 0.14 eV. By axis, it is first reached at 1.27 eV along a, 1.41 eV along b and 1.27 eV along c.", "Up to 8 eV, the mean ε₂, smoothed by 0.1 eV, has a peak of 25 at 2.5 eV.", "Light of 589 nm lies above the direct gap, so the index there is the real part of a complex one, which we haven't tested and which can change fast with the wavelength. The mean index doesn't rise from 656 nm to 486, where it is 5.48 and 4.65, so it has no Abbe number.", "Sunlight (AM1.5G) offers 47.3 mA/cm² above the band gap of 1.02 eV, of which a film 500 nm thick on a mirror, with no reflection at its front, absorbs 36.8 by direct transitions. With only the radiative loss of a perfect absorber with that gap, a film's efficiency would be 24.4%.", "The remaining notes are on the crystal's structure and ground state.", "Without spin–orbit coupling, a narrow gap in r²SCAN of a compound of Sb, Te, Hg or Tl can be too wide as well as too narrow."]}, "run_times": {"this_property": ["HSE06 single point with band energies (12 atoms, 72 k-points, bands at 8 k-points): 39 s on 16 vCPUs (AMD EPYC).", "r²SCAN single point with independent-particle optics (12 atoms, 120 k-points, 60-point k-mesh for the optics, 193 bands, k·p interpolation between the k-points): 1.9 min on 4 vCPUs (AMD EPYC).", "r²SCAN single point with independent-particle optics (12 atoms, 120 k-points, 1 k-point for the optics, 72 empty bands): 61 s on 4 vCPUs (AMD EPYC).", "Together these used 22 vCPU-minutes."]}}